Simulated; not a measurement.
{"formula": "Ba4Zr3S10", "space_group": "I4/mmm", "property": "relaxed structure and formation energy", "method": {"name": "r²SCAN+rVV10", "program": "dft", "known_error": "On compounds with a large volume per atom in our tests, it missed measured formation enthalpies by 0.06 eV per atom and volumes by 1.7% on average. Its competing phases and elements may have used any of our builds. Put on one zero, their energies agreed within 0.13 meV per atom in nine of ten, but about one magnetic run in fifty ended in another state."}, "notes": ["The hull is built from a list of measured and predicted phases of these elements, in the same method. Most of those were relaxed by a learned potential and then loosely by DFT, which in a few left the potential's cell as it was.", "In our tests the cohesive energies of 22 transition metals missed by 0.4 eV per atom on average, and a compound carries its elements' errors in proportion.", "A label such as Ba1 counts that element's sites, in the structure's order.", "The formation energy is relative to bcc Ba, ω-Zr (lower in r²SCAN+rVV10 than its usual form) and orthorhombic S₈.", "Our list of phases has no other structure of this formula, so none was compared."], "caution": "Some of these results are doubtful; see the notes after them.", "values": {"formation_energy_eV_per_atom": -2.185, "energy_above_hull_meV_per_atom": 13, "cohesive_energy_eV_per_atom": 5.57, "band_gap_eV": 0.73, "gap_is_direct": false, "least_direct_gap_eV": 1.09, "density_g_per_cm3": 4.27, "volume_Å3_per_atom": 26.19, "magnetic_order": "none", "dimensions_of_bonding": 3, "is_polar": false, "nearest_neighbours_Å": {"Zr–S": 2.5, "Ba–S": 3.09}, "neighbours": {"Ba1": "9 S (1 at 3.09, 4 at 3.31 and 4 at 3.57 Å)", "Ba2": "12 S (4 at 3.48, 4 at 3.54 and 4 at 3.57 Å) [BaS₁₂ cuboctahedron]", "Zr1 and Zr2": "6 S at 2.50 to 2.58 Å [ZrS₆ octahedron, angles 87 to 93°]", "S1, S2 and S4": "2 Zr at 2.50 to 2.58 Å (174 to 180° apart) and 4 Ba at 3.31 to 3.57 Å", "S3": "1 Zr at 2.50 Å and 5 Ba (1 at 3.09 and 4 at 3.57 Å)"}, "lowest_mixture_of_other_formulas": [{"formula": "Ba3Zr2S7", "space_group": "P4_2/mnm", "share_of_atoms": 0.706, "formation_energy_eV_per_atom": -2.214, "structure_is_from": "the Materials Project"}, {"formula": "BaZrS3", "space_group": "Pnma", "share_of_atoms": 0.294, "formation_energy_eV_per_atom": -2.162, "structure_is_from": "the Materials Project"}], "energy_above_that_mixture_meV_per_atom": 13}, "structure": {"cell": {"a": 5.001, "c": 35.61}, "sites": [["Ba", "4e", 0, 0, 0.3001], ["Ba", "4e", 0, 0, 0.4322], ["Zr", "2a", 0, 0, 0], ["Zr", "4e", 0, 0, 0.143], ["S", "4c", 0, 0.5, 0], ["S", "4e", 0, 0, 0.0705], ["S", "4e", 0, 0, 0.2132], ["S", "8g", 0, 0.5, 0.1392]], "relaxed_in": "r²SCAN+rVV10", "before_relaxation": {"source": "a calculated one from the Materials Project", "space_group": "I4/mmm", "cell": {"a": 5.049, "c": 35.926}, "sites": [["Ba", "4e", 0, 0, 0.3003], ["Ba", "4e", 0, 0, 0.4326], ["Zr", "2a", 0, 0, 0], ["Zr", "4e", 0, 0, 0.1432], ["S", "4c", 0, 0.5, 0], ["S", "4e", 0, 0, 0.0705], ["S", "4e", 0, 0, 0.2131], ["S", "8g", 0, 0.5, 0.1394]]}}, "notes_on_the_results": {"notes": ["A learned potential took the relaxation's first steps, and DFT finished it. Its relaxation looked for no distortion of lower symmetry, except any that an order of spins or orbitals brings. A separate calculation of its harmonic phonons, in the same method, gave an imaginary mode. That may mean that the crystal would distort at 0 K. These values are for the structure as given.", "Through its 9 S, Ba1 shares faces with 5 Ba and 4 Zr, edges with 4 Ba, and corners with 8 Ba and 1 Zr. Through its 12 S, Ba2 shares faces with 6 Ba and 8 Zr, and corners with 12 Ba. Through its 6 S, Zr1 shares faces with 8 Ba, and corners with 6 Zr (Zr–S–Zr 180°). Through its 6 S, Zr2 shares faces with 8 Ba, and corners with 1 Ba and 5 Zr (Zr–S–Zr 174 to 180°).", "The relaxed crystal is itself among the listed phases, one from the Materials Project, and the Materials Project or the COD lists a sample in its space group.", "No moments survive from a start with parallel spins.", "The band gap is indirect, from the zone-boundary point k = (0.5, 0.5, 0) to Γ. The least direct gap lies at Γ. Here k is in the reciprocal axes of the conventional cell.", "At its size, the gap in r²SCAN+rVV10 is typically 20 to 40% too narrow, by our tests, and can be under half the real one."]}, "run_times": {"relaxation_and_ground_state": ["r²SCAN+rVV10 single point (17 atoms, 25 k-points, spin-polarised): 15 s on 4 vCPUs (AMD EPYC).", "r²SCAN+rVV10 single point, 2 runs (17 atoms): 8 s (128 k-points) and 10 s (200 k-points) on 16 vCPUs (AMD EPYC).", "r²SCAN+rVV10 relaxation (17 atoms, 49 k-points, 5 steps): 9 s on 16 vCPUs (AMD EPYC).", "r²SCAN+rVV10 single point with band energies (17 atoms, 49 k-points, bands at 44 k-points): 10 s on 16 vCPUs (AMD EPYC).", "r²SCAN+rVV10 single point with band energies (17 atoms, 49 k-points, bands at 7 k-points): 11 s on 4 vCPUs (AMD EPYC).", "Together these used 12 vCPU-minutes."]}}